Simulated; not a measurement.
{"formula": "MgO", "space_group": "Fm-3m", "property": "a dopant's or impurity's charge states, levels and formation energy", "of": {"defect": "Fe on Mg's site"}, "series": ["Guests on Mg's site in MgO (Fm-3m)", "Fe on Mg's site in different crystals"], "results": {"r²SCAN": {"method": {"name": "r²SCAN supercell at one k-point, searched from several starting structures in PBEsol, corrected for its size, and set against HSE06's band edges", "program": "VASP 6.6.1 for the supercells and the alignment of the band edges, and our DFT code for the host's permittivities, gap in HSE06 and competing phases, with our own scripts for the search, the relaxations and the size correction", "known_error": "As it's run here, against 45 measured levels of 3d metals on a site (19 in Si or Ge), this method was 0.21 eV off on average, or 17% of the gap (101% at worst), and mostly too high, where guessing mid-gap is 24% off. Any that it didn't find in the gap (8) count as at its edge. That missed our pass mark, since it often mistook the change from one guest to another. As it's run here, 30 levels of 3d metals were 0.19 eV from measured ones on average, or 22% of their mean depth, and mostly too high. Any that it didn't find in the gap (1) count as at its edge. The tests of the method as it's run here weren't blind: the calculation, and our rules for which values count, were refined after results on those cases had been seen, though nothing was fitted to them. With earlier builds and no larger supercell, a blind test passed our mark on 28 levels of Ti to Cu, nearly all in tetrahedral semiconductors, whose depths were 0.18 eV from measured ones on average (21% of the mean depth), though both in gaps of over 3.5 eV were 0.8 eV too high. Formation energies were checked only for 8 interstitial 3d metals in Si, and were 0.43 eV (16%) from measured ones on average, and mostly too low.", "formation_energies": "They are VASP's, all lowered by 0.10 eV, which is our DFT code's difference from it on single points at a charge of 0, each with its own elements. That is because VASP's PAW files here are lighter. At a charge of +3 the shifted energy still lies about 0.28 eV above our DFT code's."}, "values": {"host_band_gap_in_HSE06_eV": 6.54, "stable_charges": [3, 2, 1, 0, -1], "transition_levels": [{"charges": "+3/+2", "above_valence_band_eV": 0.39, "below_conduction_band_eV": 6.15}, {"charges": "+2/+1", "above_valence_band_eV": 0.67, "below_conduction_band_eV": 5.87}, {"charges": "+1/0", "above_valence_band_eV": 3.25, "below_conduction_band_eV": 3.29}, {"charges": "0/-1", "above_valence_band_eV": 5.99, "below_conduction_band_eV": 0.55}], "formation_energy_with_fermi_level_at_valence_band_top_eV": {"+3": -3.72, "+2": -3.34, "+1": -2.67, "0": 0.58, "-1": 6.57}, "formation_energy_with_fermi_level_in_mid_gap_eV": 0.58, "growth_for_these_energies": {"favours_the_defect": "most", "chemical_potentials_from_elements_at_0_K_eV": {"Fe": 0.0, "Mg": -3.06}, "in_equilibrium_with": ["elemental Fe", "solid Fe₃O₄ from the Materials Project"]}, "unpaired_electrons": {"+3": 3, "+2": null, "+1": 5, "0": 4, "-1": 3}, "capture_of_a_carrier": {"charge_before": 1, "captures": "electron", "zero_phonon_line_eV": 3.29, "relaxation_energy_eV": 1.13, "mean_phonon_energy_meV": 77, "huang_rhys_factor": 14.8, "classical_barrier_to_nonradiative_capture_eV": 1.04, "emission_peak_if_radiative_eV": 2.16, "emission_width_at_300_K_eV": 0.73}}, "bader_charges": {"method": "Bader's partition of r²SCAN's density in our DFT code, on VASP's structures and spins, in units of e. They are usually much smaller than formal charges.", "by_the_cell's_charge": {"+3": {"guest": 1.96, "atom_that_it_replaces": 1.74, "nearest_neighbours": [{"element": "O", "count": 6, "mean_charge": -1.4, "in_the_perfect_crystal": -1.74}]}, "+2": {"guest": 1.9, "atom_that_it_replaces": 1.74, "nearest_neighbours": [{"element": "O", "count": 6, "mean_charge": -1.51, "in_the_perfect_crystal": -1.74}]}, "+1": {"guest": 1.81, "atom_that_it_replaces": 1.74, "nearest_neighbours": [{"element": "O", "count": 6, "mean_charge": -1.62, "in_the_perfect_crystal": -1.74}]}, "0": {"guest": 1.35, "atom_that_it_replaces": 1.74, "nearest_neighbours": [{"element": "O", "count": 6, "mean_charge": -1.68, "in_the_perfect_crystal": -1.74}]}, "−1": {"guest": 0.73, "atom_that_it_replaces": 1.74, "nearest_neighbours": [{"element": "O", "count": 6, "mean_charge": -1.71, "in_the_perfect_crystal": -1.74}]}}}, "second_code": {"method": "Our DFT code repeated the stable states in r²SCAN as single points on VASP's structures and spins, with its own PAW files and its own energies of the elements. It then searched each for a lower electronic state, with the spin free and the atoms held. The structures, the band edges, any change in a larger supercell and any hydrogen-like estimate are taken from the first calculation, so those aren't checked.", "levels_above_valence_band": {"(+3/+2)": {"VASP_eV": 0.39, "dft_eV": 0.47, "difference_as_percent_of_the_gap": 1.3}, "(+2/+1)": {"VASP_eV": 0.67, "dft_eV": 0.79, "difference_as_percent_of_the_gap": 1.8}, "(+1/0)": {"VASP_eV": 3.25, "dft_eV": 3.32, "difference_as_percent_of_the_gap": 1.1}, "(0/−1)": {"VASP_eV": 5.99, "dft_eV": 5.96, "difference_as_percent_of_the_gap": -0.4}}, "formation_energy_from_the_elements_in_mid_gap": {"VASP_eV": 3.73, "dft_eV": 3.64, "difference_as_percent": -2.6}, "search_by_charge": {"+3": "It found no state more than 0.05 eV lower.", "+2": "It found no state more than 0.05 eV lower.", "+1": "It found no state more than 0.05 eV lower.", "0": "It found no state more than 0.05 eV lower.", "−1": "It found no state more than 0.05 eV lower."}}}, "HSE06": {"method": {"name": "HSE06 supercell at one k-point, with the atoms relaxed from where r²SCAN left them after a search in PBEsol, and also from where the other hybrid did, and corrected for its size", "program": "Our DFT code, after the semilocal runs in VASP 6.6.1, with our own scripts for the search, the relaxations and the size correction", "known_error": "As it's run here, against 45 measured levels of 3d metals on a site (19 in Si or Ge), this method was 0.18 eV off on average, or 16% of the gap (101% at worst), where guessing mid-gap is 24% off. Any that it didn't find in the gap (7) count as at its edge. That missed our pass mark, since it often mistook the change from one guest to another. As it's run here, 30 levels of 3d metals were 0.18 eV from measured ones on average, or 21% of their mean depth. Any that it didn't find in the gap (5) count as at its edge. The tests of the method as it's run here weren't blind: the calculation, and our rules for which values count, were refined after results on those cases had been seen, though nothing was fitted to them."}, "values": {"host_band_gap_eV": 6.54, "stable_charges": [2, 1, 0, -1], "transition_levels": [{"charges": "+2/+1", "above_valence_band_eV": 0.12, "below_conduction_band_eV": 6.42}, {"charges": "+1/0", "above_valence_band_eV": 2.96, "below_conduction_band_eV": 3.58}, {"charges": "0/-1", "above_valence_band_eV": 6.03, "below_conduction_band_eV": 0.5}], "capture_of_a_carrier": {"charge_before": 1, "captures": "electron", "zero_phonon_line_eV": 3.58, "relaxation_energy_eV": 1.24, "mean_phonon_energy_meV": 77, "huang_rhys_factor": 16.0, "classical_barrier_to_nonradiative_capture_eV": 1.11, "emission_peak_if_radiative_eV": 2.34, "emission_width_at_300_K_eV": 0.77}}}, "DD-RSH-CAM": {"method": {"name": "DD-RSH-CAM supercell at one k-point, with the atoms relaxed from where r²SCAN left them after a search in PBEsol, and corrected for its size", "program": "Our DFT code, after the semilocal runs in VASP 6.6.1, with our own scripts for the search, the relaxations and the size correction", "known_error": "As it's run here, against 42 measured levels of 3d metals on a site (19 in Si or Ge), this method was 0.23 eV off on average, or 19% of the gap (89% at worst), where guessing mid-gap is 24% off. Any that it didn't find in the gap (7) count as at its edge. That missed our pass mark, since it often mistook the change from one guest to another. It gave no value for 3 more. As it's run here, 27 levels of 3d metals were 0.44 eV from measured ones on average, or 51% of their mean depth. We count that as a miss. Any that it didn't find in the gap (7) count as at its edge. It gave no value for 3 more, which may be the harder ones. The tests of the method as it's run here weren't blind: the calculation, and our rules for which values count, were refined after results on those cases had been seen, though nothing was fitted to them."}, "values": {"host_band_gap_eV": 8.53, "stable_charges": [2, 1, 0, -1], "transition_levels": [{"charges": "+2/+1", "above_valence_band_eV": 0.43, "below_conduction_band_eV": 8.1}, {"charges": "+1/0", "above_valence_band_eV": 4.69, "below_conduction_band_eV": 3.83}, {"charges": "0/-1", "above_valence_band_eV": 8.37, "below_conduction_band_eV": 0.16}], "capture_of_a_carrier": {"charge_before": 0, "captures": "hole", "zero_phonon_line_eV": 4.69, "relaxation_energy_eV": 1.36, "mean_phonon_energy_meV": 77, "huang_rhys_factor": 17.7, "classical_barrier_to_nonradiative_capture_eV": 2.04, "emission_peak_if_radiative_eV": 3.33, "emission_width_at_300_K_eV": 0.8}}}}, "agreement": "The functionals r²SCAN, HSE06 and DD-RSH-CAM agree that this defect can turn positive (a donor level) or negative (an acceptor level), but not on its charges: in r²SCAN it is stable at a charge of +3, +2, +1, 0 and −1; in HSE06 and DD-RSH-CAM at +2, +1, 0 and −1. A level counts here however deep it is, and needn't dope the crystal. Of the levels that can be compared, (+1/0) differs most: r²SCAN, HSE06 and DD-RSH-CAM put it 50%, 45% and 55% of the way up their gaps, and differ by 10% of the gap. These results aren't independent: the hybrids start from r²SCAN's structures and spins, or from each other's, and try no other charge, and r²SCAN takes HSE06's band edges.", "formation_energy_from_the_elements_in_mid_gap": {"about": "The guest comes from its element at 0 K, and any atom that it replaces returns to its own, so no compound limits their chemical potentials. The Fermi level is in the middle of HSE06's gap, and each method has its own lowest charge there. The elements have r²SCAN's structures and magnetic orders in each method, but for weak moments and moves worth under 0.05 eV, and any change that r²SCAN found in a larger supercell is added in each. Unless it's noted otherwise, the r²SCAN and rev-vdW-DF2 values are VASP's, shifted by our DFT code's difference from it on single points in r²SCAN. The HSE06 value comes from the same code and supercells as its levels, with no dispersion forces. The rev-vdW-DF2 value comes from single points in VASP on r²SCAN's structures and spins, at each charge within 0.5 eV of the lowest in r²SCAN. HSE06's and rev-vdW-DF2's formation energies haven't been checked against measurements. HSE06's value rests on elemental Fe, and a hybrid is poorly suited to a magnetic metal.", "r²SCAN": {"program": "VASP, shifted towards our DFT code", "charge": 0, "energy_eV": 3.64}, "HSE06": {"program": "our DFT code", "charge": 0, "energy_eV": 2.57, "by_charge_with_fermi_level_at_valence_band_top_eV": {"+2": -0.51, "+1": -0.38, "0": 2.57, "−1": 8.61}}, "rev-vdW-DF2": {"program": "VASP, shifted towards our DFT code", "charge": 0, "energy_eV": 4.24}, "agreement": {"on_the_sign": "they agree", "spread_eV": 1.67, "spread_as_percent_of_the_mean_size": 48}}, "explaining_quantities": {"about": "These are for the first supercell, and the charges that came out stable, except those whose energy is only an estimate. Each functional relaxes from the last one's structure, and stops once it's predicted to gain under 8 meV more (16 in r²SCAN, after its first step), so distances may be a few hundredths of an Å off its own minimum, or still the last one's. One k-point can split bonds that should be equal, by as much as 6% for a soft centre in a narrow gap, and so a splitting of that size doesn't show a real distortion. A guest's move off its site may be false too. Orbitals are Kohn–Sham ones at the supercell's one k-point, which misses the band edges, and count from that functional's own valence-band top with no correction for the cell's charge, so they aren't transition levels. The nearest atoms needn't all be bonded.", "host_band_edges_on_r²SCAN's_structure_with_the_mean_potentials_aligned": {"r²SCAN": {"valence_band_top_eV": 0.0, "conduction_band_bottom_eV": 5.66}, "HSE06": {"valence_band_top_eV": -0.84, "conduction_band_bottom_eV": 5.7}}, "host_static_permittivity_in_r²SCAN_principal_values": [9.8, 9.8, 9.8], "r²SCAN": {"moments_and_shares": "within VASP's atomic spheres", "nearest_atoms_of_the_replaced_atom_Å": {"O": [2.1, 2.1, 2.1, 2.1, 2.1, 2.1]}, "by_charge": {"+3": {"nearest_atoms_Å": {"O": [1.9, 1.9, 1.9, 1.9, 1.9, 1.9]}, "guest_off_its_site_Å": 0.0, "largest_move_of_a_host_atom_Å": 0.2, "the_cell's_moment_μB": 3, "moment_on_the_guest_μB": 2.66, "highest_filled_orbital": {"eV": -0.32, "percent_on_the_guest": 0}, "lowest_empty_orbital": {"eV": 0.65, "percent_on_the_guest": 80}}, "+2": {"is_settled": false, "no_atom_moved_in_this_functional": true, "nearest_atoms_Å": {"O": [1.9, 1.9, 1.93, 1.93, 2.1, 2.1]}, "guest_off_its_site_Å": 0.0, "largest_move_of_a_host_atom_Å": 0.2, "the_cell's_moment_μB": 4, "moment_on_the_guest_μB": 3.43, "highest_filled_orbital": {"eV": 0.06, "percent_on_the_guest": 34}, "lowest_empty_orbital": {"eV": 0.75, "percent_on_the_guest": 46}}, "+1": {"no_atom_moved_in_this_functional": true, "nearest_atoms_Å": {"O": [2.06, 2.06, 2.06, 2.06, 2.06, 2.06]}, "guest_off_its_site_Å": 0.0, "largest_move_of_a_host_atom_Å": 0.04, "the_cell's_moment_μB": 5, "moment_on_the_guest_μB": 4.1, "highest_filled_orbital": {"eV": 0.17, "percent_on_the_guest": 34}, "lowest_empty_orbital": {"eV": 2.22, "percent_on_the_guest": 90}}, "0": {"nearest_atoms_Å": {"O": [2.11, 2.11, 2.16, 2.16, 2.16, 2.16]}, "guest_off_its_site_Å": 0.0, "largest_move_of_a_host_atom_Å": 0.06, "the_cell's_moment_μB": 4, "moment_on_the_guest_μB": 3.6, "highest_filled_orbital": {"eV": 3.23, "percent_on_the_guest": 93}, "lowest_empty_orbital": {"eV": 4.43, "percent_on_the_guest": 94}}, "-1": {"nearest_atoms_Å": {"O": [2.2, 2.2, 2.2, 2.2, 2.27, 2.27]}, "guest_off_its_site_Å": 0.0, "largest_move_of_a_host_atom_Å": 0.17, "the_cell's_moment_μB": 3, "moment_on_the_guest_μB": 2.83, "highest_filled_orbital": {"eV": 5.43, "percent_on_the_guest": 94}, "lowest_empty_orbital": {"eV": 6.35, "percent_on_the_guest": 4}}}}, "HSE06": {"moments_and_shares": "Hirshfeld's and Voronoi's, in our DFT code", "nearest_atoms_of_the_replaced_atom_Å": {"O": [2.1, 2.1, 2.1, 2.1, 2.1, 2.1]}, "by_charge": {"+2": {"nearest_atoms_Å": {"O": [1.89, 1.89, 1.91, 1.91, 2.09, 2.09]}, "guest_off_its_site_Å": 0.0, "largest_move_of_a_host_atom_Å": 0.22, "the_cell's_moment_μB": 4, "moment_on_the_guest_μB": 3.53, "highest_filled_orbital": {"eV": -0.13, "percent_on_the_guest": 17}, "lowest_empty_orbital": {"eV": 1.88, "percent_on_the_guest": 37}}, "+1": {"nearest_atoms_Å": {"O": [2.05, 2.05, 2.05, 2.05, 2.05, 2.05]}, "guest_off_its_site_Å": 0.0, "largest_move_of_a_host_atom_Å": 0.05, "the_cell's_moment_μB": 5, "moment_on_the_guest_μB": 4.18, "highest_filled_orbital": {"eV": -0.05, "percent_on_the_guest": 17}, "lowest_empty_orbital": {"eV": 4.11, "percent_on_the_guest": 84}}, "0": {"nearest_atoms_Å": {"O": [2.1, 2.1, 2.15, 2.15, 2.16, 2.16]}, "guest_off_its_site_Å": 0.0, "largest_move_of_a_host_atom_Å": 0.05, "the_cell's_moment_μB": 4, "moment_on_the_guest_μB": 3.58, "highest_filled_orbital": {"eV": 2.5, "percent_on_the_guest": 85}, "lowest_empty_orbital": {"eV": 6.66, "percent_on_the_guest": 82}}, "-1": {"nearest_atoms_Å": {"O": [2.22, 2.22, 2.23, 2.23, 2.23, 2.23]}, "guest_off_its_site_Å": 0.0, "largest_move_of_a_host_atom_Å": 0.13, "the_cell's_moment_μB": 3, "moment_on_the_guest_μB": 2.77, "highest_filled_orbital": {"eV": 5.08, "percent_on_the_guest": 85}, "lowest_empty_orbital": {"eV": 7.27, "percent_on_the_guest": 2}}}}, "DD-RSH-CAM": {"moments_and_shares": "Hirshfeld's and Voronoi's, in our DFT code", "nearest_atoms_of_the_replaced_atom_Å": {"O": [2.1, 2.1, 2.1, 2.1, 2.1, 2.1]}, "by_charge": {"+2": {"nearest_atoms_Å": {"O": [1.93, 2.01, 2.01, 2.01, 2.01, 2.11]}, "guest_off_its_site_Å": 0.13, "largest_move_of_a_host_atom_Å": 0.18, "the_cell's_moment_μB": 4, "moment_on_the_guest_μB": 4.31, "highest_filled_orbital": {"eV": -0.3, "percent_on_the_guest": 0}, "lowest_empty_orbital": {"eV": 3.17, "percent_on_the_guest": 8}}, "+1": {"nearest_atoms_Å": {"O": [2.04, 2.04, 2.04, 2.04, 2.04, 2.04]}, "guest_off_its_site_Å": 0.0, "largest_move_of_a_host_atom_Å": 0.06, "the_cell's_moment_μB": 5, "moment_on_the_guest_μB": 4.4, "highest_filled_orbital": {"eV": -0.21, "percent_on_the_guest": 0}, "lowest_empty_orbital": {"eV": 7.88, "percent_on_the_guest": 82}}, "0": {"nearest_atoms_Å": {"O": [2.1, 2.1, 2.16, 2.16, 2.16, 2.16]}, "guest_off_its_site_Å": 0.0, "largest_move_of_a_host_atom_Å": 0.06, "the_cell's_moment_μB": 4, "moment_on_the_guest_μB": 3.69, "highest_filled_orbital": {"eV": 1.95, "percent_on_the_guest": 83}, "lowest_empty_orbital": {"eV": 9.23, "percent_on_the_guest": 2}}, "-1": {"nearest_atoms_Å": {"O": [2.22, 2.22, 2.24, 2.24, 2.24, 2.24]}, "guest_off_its_site_Å": 0.0, "largest_move_of_a_host_atom_Å": 0.14, "the_cell's_moment_μB": 3, "moment_on_the_guest_μB": 2.84, "highest_filled_orbital": {"eV": 5.23, "percent_on_the_guest": 86}, "lowest_empty_orbital": {"eV": 9.32, "percent_on_the_guest": 2}}}}}, "structure": {"host": {"relaxed_in": "r²SCAN", "relaxed_by": "our DFT code", "cell": {"a": 4.204}, "sites": [["Mg", "4a", 0, 0, 0], ["O", "4b", 0.5, 0.5, 0.5]], "starting_structure": "a measured one from the Crystallography Open Database"}, "defect_in_r²SCAN": {"supercell_vectors_Å": [[-6.306, 4.204, 6.306], [-6.306, -6.306, 4.204], [6.306, 4.204, 6.306]], "the_16_nearest_atoms_from_the_guest_by_charge_Å": {"+3": [["O", -1.9, 0.0, 0.0], ["O", 1.9, 0.0, 0.0], ["O", 0.0, 0.0, -1.9], ["O", 0.0, 1.9, 0.0], ["O", 0.0, -1.9, 0.0], ["O", 0.0, 0.0, 1.9], ["Mg", 0.0, -2.13, -2.14], ["Mg", 0.0, 2.13, 2.14], ["Mg", 0.0, 2.14, -2.13], ["Mg", 0.0, -2.14, 2.13], ["Mg", -2.14, 0.0, 2.14], ["Mg", 2.14, 2.14, 0.0], ["Mg", 2.14, -2.14, 0.0], ["Mg", 2.14, 0.0, 2.14], ["Mg", -2.14, 2.14, 0.0], ["Mg", -2.14, -2.14, 0.0]], "+2, not settled": [["O", 0.0, 0.0, 1.9], ["O", 0.0, 0.0, -1.9], ["O", 0.0, 1.93, 0.0], ["O", 0.0, -1.93, 0.0], ["O", -2.1, 0.0, 0.0], ["O", 2.1, 0.0, 0.0], ["Mg", 0.0, -2.13, 2.12], ["Mg", 0.0, 2.13, -2.12], ["Mg", 0.0, 2.13, 2.12], ["Mg", 0.0, -2.13, -2.12], ["Mg", 2.15, -2.1, 0.0], ["Mg", -2.15, 0.0, 2.1], ["Mg", 2.15, 2.1, 0.0], ["Mg", -2.15, 0.0, -2.1], ["Mg", 2.15, 0.0, 2.1], ["Mg", -2.15, 2.11, 0.0]], "+1": [["O", 0.0, 2.06, 0.0], ["O", 0.0, -2.06, 0.0], ["O", 0.0, 0.0, 2.06], ["O", 0.0, 0.0, -2.06], ["O", -2.06, 0.0, 0.0], ["O", 2.06, 0.0, 0.0], ["Mg", 0.0, 2.12, -2.12], ["Mg", 0.0, 2.12, 2.12], ["Mg", 0.0, -2.12, -2.12], ["Mg", 0.0, -2.12, 2.12], ["Mg", -2.12, 0.0, 2.12], ["Mg", 2.12, 2.12, 0.0], ["Mg", 2.12, -2.12, 0.0], ["Mg", -2.12, 0.0, -2.12], ["Mg", 2.12, 0.0, 2.12], ["Mg", -2.12, 2.12, 0.0]], "0": [["O", 0.0, 0.01, 2.11], ["O", 0.0, -0.01, -2.11], ["O", -2.16, 0.0, 0.0], ["O", 0.0, 2.16, 0.0], ["O", 2.16, 0.0, 0.0], ["O", 0.0, -2.16, 0.0], ["Mg", -2.1, 2.1, 0.0], ["Mg", -2.1, -2.1, 0.0], ["Mg", 2.1, 2.1, 0.0], ["Mg", 2.1, -2.1, 0.0], ["Mg", 0.0, 2.11, -2.1], ["Mg", -2.11, 0.0, -2.1], ["Mg", 2.11, 0.0, 2.1], ["Mg", 0.0, -2.11, 2.1], ["Mg", -2.11, 0.0, 2.1], ["Mg", 2.11, 0.0, -2.1]], "-1": [["O", 0.0, 2.2, 0.0], ["O", 0.0, -2.2, 0.0], ["O", -2.2, 0.0, 0.0], ["O", 2.2, 0.0, 0.0], ["O", 0.0, 0.0, 2.27], ["O", 0.0, 0.0, -2.27], ["Mg", 0.0, 2.07, 2.08], ["Mg", 0.0, -2.07, -2.08], ["Mg", 0.0, 2.06, -2.08], ["Mg", 0.0, -2.06, 2.08], ["Mg", -2.07, 0.01, 2.08], ["Mg", -2.07, 0.0, -2.08], ["Mg", 2.07, 0.0, 2.08], ["Mg", 2.07, -0.01, -2.08], ["Mg", 2.09, -2.09, 0.0], ["Mg", -2.09, 2.09, 0.0]]}}}, "notes": {"on all the methods": ["Charges from +4 to −2 were calculated, in a supercell of 78 atoms whose images lie 9.9 Å apart. There, at one mean-value k-point, away from Γ, VASP relaxed 54 defect structures with PBEsol, and then, with r²SCAN, the best at each charge that the defect held. A relaxation stops, often at its first step in the second functional, once it is predicted to gain under 4 meV more in the first or 8 meV in the second (16 after its first step), and that gain is counted. One that runs out of steps may have up to 50 meV left. The size correction (after Kumagai and Oba) uses a static permittivity of 9.8. Of the structures in PBEsol, 20 began from random distortions, at charges of +3, +2, +1, 0 and −1. Where PBEsol left other forms near the best there, the lowest few were relaxed in r²SCAN too. That stage found no clearly lower state that is counted.", "With r²SCAN, VASP also ran the states that are stable or nearly so in a larger supercell, of 160 atoms whose images lie 12.6 Å apart, but not every run there finished and came to rest. So they all keep the first cell's energies.", "An electron that might trap itself beside it wasn't sought.", "Only the nearest neighbours are listed, so longer bonds may be left out.", "Every value leaves out spin–orbit coupling, which in r²SCAN hardly changes the host's gap.", "The host was relaxed with its symmetry kept. On a coarser k-mesh that both codes took, VASP's gap with the supercell's PAW files differs from our DFT code's in HSE06 by −0.033 eV (−0.5%), and in DD-RSH-CAM by −0.105 eV (−1.2%). The conduction-band bottom is set by our DFT code's gap, so depths below it from VASP's cells would change by as much against VASP's own.", "DD-RSH-CAM's share of exact exchange comes from the electronic permittivity in r²SCAN, and wasn't made self-consistent. Fitted to the screening in the random-phase approximation on r²SCAN's bands, its inverse range is 1.47 Å⁻¹.", "The search can still miss a lower structure. In 91 settled defects of a random sample, twelve further random starting structures at each charge that they held lowered the least energy at some Fermi level by over 0.1 eV in 11, in r²SCAN's first supercell. The median of those falls was 0.4 eV (17% of the gap), and the largest 1.9 eV. Counting unstable charges too, 27 of 424 states fell by over 0.1 eV. This record's values include no such further random structures.", "To scale any error here, 0.1 eV is 1.5% of this crystal's gap in HSE06. The tests and other runs of ours that the methods' notes cite mostly used earlier builds of the programs."], "on r²SCAN": ["Aligned by the mean electrostatic potential, HSE06's valence-band top lies 0.84 eV below r²SCAN's, and its conduction-band bottom 0.04 eV above r²SCAN's, whose gap is 5.66 eV with the supercell's settings. Unless it is said below, a deep level stays put while those edges move, so its depth changes by that edge's shift.", "At a charge of 0, with four unpaired electrons and 92% of the atoms' spin on one Fe, it has 6 O at 2.11 to 2.16 Å, where Mg had 6 O at 2.10 Å. At a charge of −1, with three unpaired electrons and 95% of the atoms' spin on one Fe, it has 6 O at 2.20 to 2.27 Å, where Mg had 6 O at 2.10 Å. At a charge of +1, with five unpaired electrons and 85% of the atoms' spin on one Fe, it has 6 O at 2.06 Å, where Mg had 6 O at 2.10 Å. At a charge of +2, with four unpaired electrons and 88% of the atoms' spin on one Fe, it has 6 O at 1.90 to 2.10 Å, where Mg had 6 O at 2.10 Å. At a charge of +3, with three unpaired electrons and 90% of the atoms' spin on one Fe, it has 6 O at 1.90 Å, where Mg had 6 O at 2.10 Å.", "At a charge of +1 the defect can capture an electron from the conduction-band bottom, which frees 3.29 eV. The atoms then move, by 1.0 amu^½ Å in mass-weighted distance, and give 1.13 eV to phonons, so the emission peaks at 2.16 eV. Of that relaxation, 0.52 eV is the correction for the cell's size, mostly for the ions' polarisation beyond it. The motion and its forces are only those within the cell. By the forces that set off that motion, the phonons' mean energy is 77 meV, and so the Huang–Rhys factor is 15. That makes the band 0.69 eV wide at half its height in the cold, and 0.73 eV at 300 K. The two states' parabolas cross 1.0 eV up, which is the classical barrier to capture without light. Any error in HSE06's gap passes into these energies. Stiff modes rule the phonons' mean energy, so the Huang–Rhys factor is a lower bound. This isn't the light of a transition within Fe's own d or f shells, which wasn't calculated. In our tests of an earlier version of this method in GaN, emission peaks were 0.15 to 0.9 eV too low, or 4 to 26% of its gap.", "Where Fe has a partly filled d or f shell, its levels are less sure, since r²SCAN misplaces such a shell. The spin isn't settled, since with two unpaired electrons the charge of +2 lies only about 0.01 eV higher than with four.", "No formation energy is given at a charge of +4, where the spin that lay lowest in PBEsol had some of its charge in a band, so that the one that was kept may be an excited state.", "O₂ is taken as no richer than at 1000 K and 1 bar, and all else is at 0 K. With the Fermi level less than 2.67 eV above the valence-band top its energy is below zero, so it would form until it had pushed the Fermi level back.", "The size correction reaches 2.1 eV, so the energy at a charge of +3 is less sure. The level (+3/+2) lies inside r²SCAN's own valence band, and would leave the gap if it moved with that edge to HSE06's. The level (+2/+1) lies inside r²SCAN's own valence band, and would leave the gap if it moved with that edge to HSE06's. By this method, the last hole at a charge of +3 is bound hardly more deeply, if at all, than one that traps itself in the perfect crystal, which gains 0.33 eV with its self-interaction avoided. So it may belong or pass to the host, and that charge may not be stable. HSE06 often makes so wide a gap too narrow, by a few tenths of an eV or, in the widest, by over 2 eV, so levels may lie further from one edge or both than is given, and one just inside the true gap may be missed. The edges' error also passes into the formation energies of charged states, and of those with a shallow or localised carrier.", "The chemical potentials rest on energies at 0 K in r²SCAN, by our DFT code, of the elements, the host and any competing phases, each relaxed within its symmetry and searched for lower magnetic states in small cells. Those phases were picked from lists of known and predicted crystals by earlier calculations and learned potentials' estimates, so one may have been missed. Unmeasured cells that seem to be only the host with a little of the guest weren't counted."], "on HSE06": ["Our DFT code then relaxed the perfect cell and nine of the defect's structures in HSE06, on the same lattice. The perfect cell's atoms hardly moved. The valence-band top is the perfect cell's highest level, moved by HSE06's step from its k-point to the true top, and the gap of 6.5 eV is HSE06's by our DFT code.", "At each structure's end our DFT code searched for a lower electronic state, with the net spin free. The atoms were held in that search, so it can miss a state that is lower only once they have moved. For the states that count it found none more than 0.03 eV lower.", "At a charge of +4 the defect was also relaxed from the structure and spin that it has in DD-RSH-CAM, which gave no clearly lower state that it holds tightly.", "As the Fermi level rises through the gap, the defect's charge goes from +2 to +1, then 0, then −1. (+2/+1) lies 0.12 eV above the valence-band top and 6.42 eV below the conduction-band bottom. (+1/0) lies 2.96 eV above the valence-band top and 3.58 eV below the conduction-band bottom. (0/−1) lies 6.03 eV above the valence-band top and 0.50 eV below the conduction-band bottom.", "Counting from the valence-band top, the study from r²SCAN's energies, in the same gap, has (+3/+2) at 0.39 eV; (+2/+1) at 0.67 eV; (+1/0) at 3.25 eV; (0/−1) at 5.99 eV.", "At a charge of 0, with four unpaired electrons and 90% of the atoms' spin on one Fe, it has 6 O at 2.10 to 2.16 Å, where Mg had 6 O at 2.10 Å. At a charge of +1, with five unpaired electrons and 84% of the atoms' spin on one Fe, it has 6 O at 2.05 Å, where Mg had 6 O at 2.10 Å. At a charge of −1, with three unpaired electrons and 93% of the atoms' spin on one Fe, it has 6 O at 2.22 Å, where Mg had 6 O at 2.10 Å. At a charge of +2, with four unpaired electrons and 87% of the atoms' spin on one Fe, it has 6 O at 1.89 to 2.09 Å, where Mg had 6 O at 2.10 Å.", "In HSE06 some of the charge is in a band at a charge of +4, so that state is left out.", "The defect's own relaxation in HSE06 gained 0.03 eV at +3, 0.02 eV at +2, 0.01 eV at +1, 0.01 eV at 0 and 0.04 eV at −1.", "At a charge of +1 the defect can capture an electron from the conduction-band bottom, which frees 3.58 eV. The atoms then move, by 1.0 amu^½ Å in mass-weighted distance, and give 1.24 eV to phonons, so the emission peaks at 2.34 eV. Of that relaxation, 0.53 eV is the correction for the cell's size, mostly for the ions' polarisation beyond it. The motion and its forces are only those within the cell. By the forces that set off that motion, the phonons' mean energy is 77 meV, and so the Huang–Rhys factor is 16. That makes the band 0.73 eV wide at half its height in the cold, and 0.77 eV at 300 K. The two states' parabolas cross 1.1 eV up, which is the classical barrier to capture without light. Any error in HSE06's gap passes into these energies. Stiff modes rule the phonons' mean energy, so the Huang–Rhys factor is a lower bound. This isn't the light of a transition within Fe's own d or f shells, which wasn't calculated. This hybrid's light, as it's calculated here, wasn't checked against measurement.", "Where Fe has a partly filled d or f shell, its levels are less sure, since its starting structures and spins come from semilocal functionals, and a hybrid too can misplace such a shell. That near the valence-band top, and at so high a charge, (+2/+1) may not lie in the gap at all, given the error of the correction for the cell's size.", "HSE06 often makes so wide a gap too narrow, by a few tenths of an eV or, in the widest, by over 2 eV, so levels may lie further from one edge or both than is given, and one just inside the true gap may be missed."], "on DD-RSH-CAM": ["Our DFT code then relaxed the perfect cell and eight of the defect's structures in DD-RSH-CAM, on the same lattice. The perfect cell's atoms hardly moved. The valence-band top is the perfect cell's highest level, moved by DD-RSH-CAM's step from its k-point to the true top, and the gap of 8.5 eV is DD-RSH-CAM's by our DFT code. DD-RSH-CAM's share of exact exchange falls from 100% at short range to 33% at long range, which is the inverse of the crystal's electronic permittivity, and is half way between at 0.3 Å.", "At each structure's end our DFT code searched for a lower electronic state, with the net spin free. The atoms were held in that search, so it can miss a state that is lower only once they have moved. At a charge of +4 the state that counts is that search's, with two unpaired electrons, and lies 4.89 eV below the state with no net spin from which the search began, which is part of its gain on relaxing. At a charge of +2 the state that counts is that search's, with four unpaired electrons, and lies 1.38 eV below the state with two unpaired electrons from which the search began, which is part of its gain on relaxing.", "As the Fermi level rises through the gap, the defect's charge goes from +2 to +1, then 0, then −1. (+2/+1) lies 0.43 eV above the valence-band top and 8.10 eV below the conduction-band bottom. (+1/0) lies 4.69 eV above the valence-band top and 3.83 eV below the conduction-band bottom. (0/−1) lies 8.37 eV above the valence-band top and 0.16 eV below the conduction-band bottom.", "Counting from the valence-band top, the study from r²SCAN's energies, in HSE06's gap of 6.5 eV, has (+3/+2) at 0.39 eV; (+2/+1) at 0.67 eV; (+1/0) at 3.25 eV; (0/−1) at 5.99 eV. That puts (+3/+2) 6.15 eV, (+2/+1) 5.87 eV, (+1/0) 3.29 eV and (0/−1) 0.55 eV below HSE06's conduction-band bottom.", "At a charge of 0, with four unpaired electrons and 92% of the atoms' spin on one Fe, it has 6 O at 2.10 to 2.16 Å, where Mg had 6 O at 2.10 Å. At a charge of +1, with five unpaired electrons and 88% of the atoms' spin on one Fe, it has 6 O at 2.04 Å, where Mg had 6 O at 2.10 Å. At a charge of −1, with three unpaired electrons and 94% of the atoms' spin on one Fe, it has 6 O at 2.23 Å, where Mg had 6 O at 2.10 Å. At a charge of +2, with four unpaired electrons and 78% of the atoms' spin on one Fe, it has 6 O at 1.93 to 2.11 Å, where Mg had 6 O at 2.10 Å.", "The defect's own relaxation in DD-RSH-CAM gained 5.02 eV at +4, 0.02 eV at +3, 1.44 eV at +2, 0.03 eV at +1, 0.01 eV at 0 and 0.05 eV at −1.", "At a charge of 0 the defect can capture a hole from the valence-band top, which frees 4.69 eV. The atoms then move, by 1.1 amu^½ Å in mass-weighted distance, and give 1.36 eV to phonons, so the emission peaks at 3.33 eV. Of that relaxation, 0.53 eV is the correction for the cell's size, mostly for the ions' polarisation beyond it. The motion and its forces are only those within the cell. By the forces that set off that motion, the phonons' mean energy is 77 meV, and so the Huang–Rhys factor is 18. That makes the band 0.76 eV wide at half its height in the cold, and 0.80 eV at 300 K. The two states' parabolas cross 2.0 eV up, which is the classical barrier to capture without light. Any error in DD-RSH-CAM's gap passes into these energies. Stiff modes rule the phonons' mean energy, so the Huang–Rhys factor is a lower bound. This isn't the light of a transition within Fe's own d or f shells, which wasn't calculated. This hybrid's light, as it's calculated here, wasn't checked against measurement.", "Where Fe has a partly filled d or f shell, its levels are less sure, since its starting structures and spins come from semilocal functionals, and a hybrid too can misplace such a shell.", "In our tests on oxides of Zn, Cd or main-group metals, DD-RSH-CAM's gap was usually wider than the measured one, in nine of them by 0.7 eV on average. So this gap may be too wide, and levels may lie nearer one edge or both than is given.", "The search can miss holes that are trapped on separate anions, and the hybrid was given a further start for them only where its notes say so, on one choice of atoms. So a state with several holes may lie lower than any here, by some tenths of an eV or more, which would move or add levels on the valence band's side."]}, "run_times": ["HSE06 single point, with a search for lower states, in our DFT code, 2 runs (78 atoms): 170 to 917 s each on 8 vCPUs (AMD EPYC, Intel Xeon).", "HSE06 relaxation, with a search for lower states, in our DFT code, 10 runs (78 atoms): 87 to 3,062 s each on 8 vCPUs (AMD EPYC, Intel Xeon).", "HSE06 band edges of the host in our DFT code (2 atoms): 5 s on 16 vCPUs (AMD EPYC).", "DD-RSH-CAM single point, with a search for lower states, in our DFT code, 2 runs (78 atoms): 275 to 598 s each on 8 vCPUs (AMD EPYC, Intel Xeon).", "DD-RSH-CAM relaxation, with a search for lower states, in our DFT code, 9 runs (78 atoms): 150 to 35,856 s each on 8 vCPUs (AMD EPYC, Intel Xeon).", "DD-RSH-CAM band edges of the host in our DFT code (2 atoms): 6 s on 16 vCPUs (AMD EPYC).", "HSE06 single point of a reference in our DFT code, 2 runs (1 to 2 atoms): 24 to 72 s each on 8 vCPUs (AMD EPYC).", "r²SCAN single point, with a search for lower states, in our DFT code, 6 runs (78 atoms): 38 to 438 s each on 8 vCPUs (AMD EPYC, Intel Xeon).", "r²SCAN single point of a reference in our DFT code, 2 runs (1 to 2 atoms): 4 to 8 s each on 8 vCPUs (AMD EPYC)."]}